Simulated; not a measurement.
{"formula": "Cs2RaBr4", "space_group": "I-42d", "property": "relaxed structure and formation energy", "method": {"name": "r²SCAN+rVV10", "program": "dft", "known_error": "On compounds with a large volume per atom in our tests, it missed measured formation enthalpies by 0.06 eV per atom and volumes by 1.7% on average."}, "notes": ["A learned potential took the relaxation's first steps, and DFT finished it. No distortion of lower symmetry was looked for, except any that an order of spins or orbitals brings, so the crystal may be unstable against one.", "The values with spin–orbit coupling rest on a further run, with no atom moved. All the others leave it out.", "The hull is built from a list of measured and predicted phases of these elements, in the same method. Most of those were relaxed by a learned potential and then loosely by DFT, which in a few left the potential's cell as it was.", "The formation energy is relative to bcc Cs, bcc Ra and solid Br₂.", "Nearly all the compounds of Ra from which the hull is built are copies of like elements' compounds, so a missing competing phase is likelier than usual.", "Radium has no stable isotope, so this crystal is radioactive.", "The gap of a halide in r²SCAN+rVV10 is typically 25 to 35% too narrow, by our tests."], "values": {"formation_energy_eV_per_atom": -2.237, "energy_above_hull_meV_per_atom": 16, "cohesive_energy_eV_per_atom": 3.55, "band_gap_eV": 4.75, "gap_is_direct": false, "least_direct_gap_eV": 4.78, "density_g_per_cm3": 4.89, "volume_Å3_per_atom": 39.34, "magnetic_order": "none", "formation_energy_with_spin_orbit_eV_per_atom": -2.234, "band_gap_with_spin_orbit_eV": 4.65, "least_direct_gap_with_spin_orbit_eV": 4.65, "dimensions_of_bonding": 3, "is_polar": false, "nearest_neighbours_Å": {"Ra–Br": 3.39, "Cs–Br": 3.51}, "neighbours": {"Cs": "8 Br (2 at 3.51, 4 at 3.64 and 2 at 3.71 Å)", "Ra": "8 Br (4 at 3.39 and 4 at 3.59 Å)", "Br": "2 Ra at 3.39 and 3.59 Å and 4 Cs (1 at 3.51, 2 at 3.64 and 1 at 3.71 Å)"}, "lowest_mixture_of_other_formulas": [{"formula": "CsBr", "space_group": "Pm-3m", "share_of_atoms": 0.571, "formation_energy_eV_per_atom": -2.06, "structure_is_from": "the Materials Project"}, {"formula": "RaBr2", "space_group": "Pnma", "share_of_atoms": 0.429, "formation_energy_eV_per_atom": -2.511, "structure_is_by_analogy": true}], "energy_above_that_mixture_meV_per_atom": 16}, "structure": {"cell": {"a": 10.261, "c": 10.461}, "sites": [["Cs", "8d", 0.3873, 0.25, 0.125], ["Ra", "4a", 0, 0, 0], ["Br", "16e", 0.0724, 0.1802, 0.286]], "relaxed_in": "r²SCAN+rVV10", "before_relaxation": {"source": "a guess, made by putting other elements into another crystal's structure, with its cell estimated from like compounds, by learned potentials and a fit to DFT's volumes", "space_group": "I-42d", "cell": {"a": 10.324, "c": 10.731}, "sites": [["Cs", "8d", 0.3882, 0.25, 0.125], ["Ra", "4a", 0, 0, 0], ["Br", "16e", 0.0742, 0.1831, 0.2873]]}}, "notes_on_the_results": {"notes": ["Through its 8 Br, Ra shares edges with 4 Ra. That count leaves out Cs.", "Another structure of this formula, one built by analogy with a form of Cs₂BaBr₄, in space group Pbam, lies 44 meV per atom above the crystal.", "The relaxed crystal is itself among the listed phases, one built by analogy with a form of Cs₂BaBr₄.", "No moments survive from a start with parallel spins.", "The band gap is indirect, from the zone-boundary point k = (0, 0, 1) to Γ. The least direct gap lies at Γ. Here k is in the reciprocal axes of the conventional cell."]}, "run_times": {"relaxation_and_ground_state": ["The learned potential PET-MAD, first guess at the structure, which DFT may not use (14 atoms): 8 s on 4 vCPUs (AMD EPYC).", "r²SCAN+rVV10 single point, 2 runs (14 atoms): 40 s (16 k-points) and 2.6 min (3×3×3 k-mesh, spin-polarised) on 4 vCPUs (Intel Xeon).", "r²SCAN+rVV10 relaxation, 2 runs (14 atoms): 27 s (72 k-points, 2 steps) and 69 s (3×3×3 k-mesh, 7 steps) on 16 vCPUs (Intel Xeon).", "r²SCAN+rVV10 single point with band energies (14 atoms, 3×3×3 k-mesh, bands at 25 k-points): 28 s on 16 vCPUs (Intel Xeon).", "r²SCAN+rVV10 single point with band energies (14 atoms, 3×3×3 k-mesh, bands at 13 k-points): 72 s on 4 vCPUs (Intel Xeon).", "r²SCAN+rVV10+SOC single point with band energies (14 atoms, 16 k-points, bands at 8 k-points): 77 s on 16 vCPUs (Intel Xeon).", "Together these used 72 vCPU-minutes."]}}